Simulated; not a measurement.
{"formula": "SmNiO3", "space_group": "Pnma", "property": "magnetic ground state among collinear orders", "method": {"name": "r²SCAN", "program": "our DFT code", "known_error": "On oxides and halides that come out as metals without a U in our tests, it told rightly whether a magnet has a net moment or is an antiferromagnet in 25 of 44, and gave moments to 32 of 38 that have no magnetic order. Its competing phases and elements may have used any of our builds. Put on one zero, their energies agreed within 0.13 meV per atom in nine of ten, but about one magnetic run in fifty ended in another state."}, "notes": ["The moments are spins alone, and a site's is that within a sphere whose radius is about 0.4 of its atom's shortest bond.", "The polarisation is averaged over about 0.1 eV.", "Sm is calculated as trivalent, with its 4f electrons held in the core, so their moment and levels are left out. Its PAW file is pslibrary's, regenerated with an added f projector that was set by agreement with VASP.", "Without a U, r²SCAN can turn an insulating oxide or halide with moments into a metal.", "r²SCAN can give a metal moments that are too large, or that the real one lacks, and can choose the wrong order."], "caution": "Some of these results are doubtful; see the notes after them.", "structure": {"cell": {"a": 5.437, "b": 7.532, "c": 5.291}, "sites": [["Sm", "4c", 0.056, 0.25, 0.4872], ["Ni", "4a", 0, 0, 0], ["O", "4c", 0.4844, 0.25, 0.5809], ["O", "8d", 0.2073, 0.5429, 0.7074]], "relaxed_in": "r²SCAN", "starting_structure": "a measured one from the Crystallography Open Database"}, "values": {"magnetic_order_without_4f_moments": "ferromagnetic", "kind_of_order_is_decided_in_this_method": true, "net_moment_without_4f_moments_μB_per_formula_unit": 1.0, "magnetisation_without_4f_moments_T": 0.22, "site_moments_without_4f_moments_μB": {"Ni": 0.96}, "spin_polarisation_at_fermi_level_percent_without_4f_moments": 100, "whole_band_gap_of_the_insulating_spin_eV": 1.6, "list_of_orders": [{"order": "parallel spins", "energy_meV_per_magnetic_atom": 0}, {"order": "spins opposed in half of the Ni–Ni pairs at 3.77 Å, none at 3.79 Å and none at 5.29 Å", "energy_meV_per_magnetic_atom": 21}, {"order": "spins opposed in none of the Ni–Ni pairs at 3.77 Å, 1/4 at 3.79 Å and half at 5.29 Å", "energy_meV_per_magnetic_atom": 22}, {"order": "spins opposed in none of the Ni–Ni pairs at 3.77 Å, half at 3.79 Å and all at 5.29 Å", "energy_meV_per_magnetic_atom": 44}, {"order": "spins opposed in all of the Ni–Ni pairs at 3.77 Å, all at 3.79 Å and none at 5.29 Å (0.4 μB on Ni)", "energy_meV_per_magnetic_atom": 229}]}, "ground_state": {"method": "r²SCAN", "program": "our DFT code", "energy_above_hull_meV_per_atom": 0}, "notes_on_the_results": {"notes": ["By their coarse meshes of k-points, the list's energies can be several meV off.", "Learned potentials relaxed some other structures of this formula and put them higher, and DFT didn't calculate them, so one may still be lower.", "The pairs that O bridges at over 140° are Ni–O–Ni at 3.77 Å (154°) and 3.79 Å (153°).", "This is the lowest state found from 18 collinear starts. The list's distances and energies, per Ni, are from rougher runs with fewer k-points, on the structure relaxed from parallel spins. With the two compared states relaxed and with the full k-points, the best other state lies 19.9 meV per Ni higher. The best other state turns over less often than the simplest orders do, as with two layers up and two down, or unevenly, as with one spin in four. Against parallel spins, the lowest of the simplest lies at +66 meV per Ni with the full k-points. The list leaves out further states, from +50 up.", "It is a half-metal, with its gap in the minority spin."]}}